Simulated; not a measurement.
{"formula": "La(OH)2I", "space_group": "P2_1/m", "property": "effective masses", "method": {"name": "r²SCAN without spin–orbit coupling or phonons, as the bare bands' conductivity masses, averaged over each edge's carriers at 300 K", "program": "The DFT code and BoltzTraP2 26.3.1", "known_error": "In our tests against HSE06 with spin–orbit coupling, r²SCAN's mean masses were 8% off for the electrons of 12 semiconductors and 13% off for the holes of nine, which were mostly too light."}, "notes": ["A carrier's mass is the harmonic mean over directions.", "The distance to the next band is the least at one k-point, among the states within 0.1 eV of the edge.", "Spin–orbit coupling on its heavy atoms can change the masses markedly.", "The remaining notes are on the crystal's structure and ground state.", "The gap in r²SCAN is typically 20 to 30% too narrow, by our tests.", "With spin–orbit coupling a gap in r²SCAN is usually too narrow, so it needn't be nearer the real one than the gap without."], "values": {"electron_mass_mₑ": 2.5, "electron_masses_by_direction_mₑ": {"along b": 1.4, "at 15° from the normal to the ab plane": 2.5, "at 15° from a": 10}, "electron_density_of_states_mass_mₑ": 2.7, "effective_density_of_conduction_states_at_300_K_per_cm3": 1.1e+20, "conduction_bottom_at": "Γ", "distance_to_the_next_conduction_band_eV": 0.1, "hole_mass_mₑ": 1.4, "hole_masses_by_direction_mₑ": {"along a": 0.74, "along b": 1.3, "normal to the ab plane": 17}, "hole_density_of_states_mass_mₑ": 2.4, "effective_density_of_valence_states_at_300_K_per_cm3": 9.5e+19, "valence_top_at": "Γ", "distance_to_the_next_valence_band_eV": 0.0}, "structure": {"cell": {"a": 6.574, "b": 4.114, "c": 7.638, "beta": 113.27}, "sites": [["La", "2e", 0.1961, 0.25, 0.3904], ["O", "2e", 0.0637, 0.25, 0.6492], ["O", "2e", 0.6036, 0.25, 0.4341], ["H", "2e", 0.1772, 0.25, 0.7774], ["H", "2e", 0.5992, 0.25, 0.3059], ["I", "2e", 0.7233, 0.25, 0.936]], "relaxed_in": "r²SCAN", "starting_structure": "a calculated one, made by putting other elements into a structure from the Materials Project or the Crystallography Open Database and relaxing it with the learned potential PET-OMat"}, "ground_state": {"method": "r²SCAN", "program": "dft", "energy_above_hull_meV_per_atom": 0, "magnetic_order": "none"}, "run_times": {"this_property": ["r²SCAN single point with band energies, 2 runs (12 atoms, 48 k-points): 8 s (bands at 1 k-point) and 10 s (bands at 84 k-points) on 4 vCPUs (Intel Xeon).", "r²SCAN single point with band energies, 4 runs (12 atoms, 48 k-points): from 12 s (bands at 295 k-points) to 14 s (bands at 320 k-points) on 16 vCPUs (Intel Xeon), summing to 51 s.", "BoltzTraP2, band interpolation and Boltzmann transport (12 atoms, 12 bands, 605 irreducible k-points): 10 s on 4 vCPUs (AMD EPYC).", "Together these used 15 vCPU-minutes."]}}